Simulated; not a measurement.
{"formula": "KSnSb", "space_group": "P6_3mc", "property": "Mössbauer parameters", "of": {"nucleus": "119Sn"}, "method": {"name": "r²SCAN+rVV10", "program": "dft", "known_error": "In our tests its isomer shifts missed 27 measured ones by 0.12 mm/s on average, and its splittings were typically a quarter off, and too large for tin(II)."}, "notes": ["The parameters are for atoms at rest. Velocities are for the γ ray of 23.87 keV. The splitting has the sign of eQVzz, for the excited level's tabulated quadrupole moment Q of −132 mb (Stone, IAEA, INDC(NDS)-0833, 2021).", "The isomer shift is against CaSnO₃ or SnO₂, from the density at the nucleus by a straight line that is fitted to the measured shifts of 27 sites. How well it ranks similar crystals hasn't been tested.", "Spin–orbit coupling is left out, which can move the gradients at and beside Sn and Sb. In our tests it moved some heavy elements' by next to nothing, and Bi's in Bi₂Se₃ by over half.", "The remaining notes are on the crystal's structure and ground state.", "Without spin–orbit coupling, a narrow gap in r²SCAN+rVV10 of a compound of Sb, Te, Hg or Tl can be too wide as well as too narrow.", "With spin–orbit coupling a gap in r²SCAN+rVV10 is usually too narrow, so it needn't be nearer the real one than the gap without."], "structure": {"cell": {"a": 4.381, "c": 12.975}, "sites": [["K", "2b", "1/3", "2/3", 0], ["Sn", "2a", 0, 0, 0.2009], ["Sb", "2b", "1/3", "2/3", 0.3106]], "relaxed_in": "r²SCAN+rVV10", "starting_structure": "a measured one from the Crystallography Open Database"}, "values": {"sites": {"Sn": {"isomer_shift_mm_per_s": 2.4, "quadrupole_splitting_mm_per_s": 1.14, "Vzz_1e21_V_per_m2": -13.8, "asymmetry": 0, "Vzz_axis": "along c"}}}, "ground_state": {"method": "r²SCAN+rVV10", "program": "dft", "energy_above_hull_meV_per_atom": 0, "magnetic_order": "none"}, "notes_on_the_results": {"notes": ["By Löwdin's projections, Sn's valence shell holds 1.63 s and 2.62 p electrons, of which the p orbital along the axis of Vzz holds 1.09 electrons, and the two across it 0.77 each on average. These counts move charge from anions to cations, so they compare only between sites with like neighbours, and to about 0.03 electron. In our tests such counts followed large changes of a gradient, but not always those of about 10%. In a few test crystals an s electron was worth about +3.6 mm/s of shift, and a p electron −0.4."]}, "run_times": {"this_property": ["r²SCAN+rVV10 single point with electric field gradients (6 atoms, 243 k-points): 15 s on 4 vCPUs (AMD EPYC).", "r²SCAN+rVV10 single point (6 atoms, 243 k-points): 16 s on 4 vCPUs (AMD EPYC).", "Together these used 2.1 vCPU-minutes."]}}